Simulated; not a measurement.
{"formula": "Sr3Zn2Ge4", "space_group": "C2/m", "property": "phonon-limited electrical resistivity", "method": {"name": "Harmonic phonons and their coupling to the electrons by linear response in r²SCAN, without spin–orbit coupling, and then the Boltzmann equation, whose result our own script scales to the converged plasma energy", "program": "dft", "known_error": "In our tests it gave 0.35 to 1.6 times the measured resistivities of 37 compounds, and typically 0.85 times."}, "notes": ["The mesh of phonons stands for a supercell 13 Å wide. The electrons' smearing of 0.4 eV, with which the phonons were calculated, can hide a weak charge-density wave. For the sums over the Fermi surface, the phonons and their coupling were interpolated onto a much denser mesh.", "The resistivity that is given without an axis is the inverse of the conductivity's mean over directions, the mean free path is a mean too, and the plasma energy a root mean square.", "In our tests on 20 superconductors, λ in r²SCAN was typically 1.5 times the value inferred from experiment."], "caution": "Some of these results are doubtful; see the notes after them.", "structure": {"cell": {"a": 11.892, "b": 4.296, "c": 8.694, "beta": 96.11}, "sites": [["Sr", "2a", 0, 0, 0], ["Sr", "4i", 0.3386, 0, 0.3296], ["Zn", "4i", 0.3845, 0, 0.7122], ["Ge", "4i", 0.0608, 0, 0.3885], ["Ge", "4i", 0.2925, 0, 0.9511]], "relaxed_in": "r²SCAN", "starting_structure": "a calculated one from the Alexandria database"}, "values": {"resistivity_300K_microohm_cm": 95, "principal_resistivity_300K_microohm_cm": [51, 100, 410], "directions_of_principal_resistivity": ["along b", "at 20° to a", "at 26° to c"], "resistivity_rise_300K_percent_per_K": 0.35, "resistivity_77K_microohm_cm": 19, "resistivity_of_8nm_wire_along_best_of_three_axes_300K_microohm_cm": 66, "current_weighted_mean_free_path_300K_nm": 5.8, "drude_lifetime_300K_fs": 10, "electronic_thermal_conductivity_by_wiedemann_franz_300K_W_per_m_K": 7.7, "plasma_energy_eV": 2.3, "principal_plasma_energy_eV": [1.0, 2.1, 3.1], "directions_of_principal_plasma_energy": ["at 24° to c", "at 17° to a", "along b"], "root_mean_square_fermi_speed_1e6_m_per_s": 0.51, "states_of_both_spins_at_fermi_level_per_eV_per_atom": 0.19, "electron_phonon_coupling_lambda": 0.38, "transport_electron_phonon_coupling": 0.44, "phonon_energy_below_which_half_of_the_transport_coupling_lies_meV": 9.9, "phonon_energy_below_which_half_of_the_resistivity_at_77K_lies_meV": 9.0}, "ground_state": {"method": "r²SCAN", "program": "dft", "energy_above_hull_meV_per_atom": 0, "magnetic_order": "none"}, "notes_on_the_results": {"notes": ["In μΩ cm, the resistivity is 1207 times the transport coupling, λ_tr, over the square of the plasma energy in eV, times 0.98 for how fully 300 K excites the phonons, and times 0.93 for the rest: the current favours the states that scatter least, and the bands change within kT of the Fermi level. The rise with temperature and the value at 77 K are by Ziman's formula, which at 77 K lay 10 to 80% above the full Boltzmann equation in our tests.", "The wire is a square one along b, the best of three directions at right angles, whose walls scatter every electron diffusely. Wires in other directions may differ: in our two tests on cubic metals, they gave up to 7% more in NiAl, and about twice as much in ReO₃.", "The mean free path isn't scaled to the converged plasma energy, and its convergence with the mesh for the Fermi surface wasn't checked. With an eighth of the points on the mesh for the Fermi surface, the resistivity comes out within 1%, and the wire's differs by under 1%. The full mesh's density of states is within 3% of the converged one. The phonons' own mesh wasn't refined. The phonons were calculated directly at none of the wavevectors that would double the primitive cell, so an instability there could be missed."]}, "run_times": {"this_property": ["r²SCAN single point (9 atoms, 48 k-points): 11 s on 4 vCPUs (Intel Xeon).", "r²SCAN single point (9 atoms, 432 k-points): 14 s on 16 vCPUs (Intel Xeon).", "r²SCAN relaxation (9 atoms, 200 k-points, 2 steps): 6 s on 16 vCPUs (Intel Xeon).", "r²SCAN DFPT electron–phonon coupling with its ground state, Boltzmann resistivity and Eliashberg equations (9 atoms, 243 k-points, 9-point q-mesh, 4,608-point fine k- and q-mesh): 56 min on 60 vCPUs (Intel Xeon).", "Together these used 56 vCPU-hours."]}}